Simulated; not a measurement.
{"formula": "ScTi2Zn6", "space_group": "P6/mmm", "property": "orbital make-up of the electronic states", "method": {"name": "r²SCAN, with Löwdin's projections of the states", "program": "our DFT code", "known_error": "In our tests on 61 crystals, our DFT code and VASP agreed within 0.05 eV on a centre and 1 point on a share nine times in ten, but another choice of orbitals often changes a share by 10 to 60% of itself, and typically moves a centre by 0.1 eV, or by 0.3 for an early metal's d and 0.7 for a metal's p."}, "notes": ["Our DFT code projects the states on free atoms' orbitals, made orthogonal by Löwdin's method, and our own script averages over energy, so counts and shares are approximate.", "A shell's centre is the mean energy of the middle 80% of its filled states, over all its element's atoms, and its marks are the means around their 10% and 90% points. Its count includes its share of the bonds, so a formally empty shell has one too.", "In our tests against measurement (in arXiv:1505.05245 and arXiv:2007.11150), r²SCAN put the d states of Zn and Cd 1.6 to 3.2 eV too high.", "Energies are from the Fermi level, and states are counted down to −17 eV. A shell may have gaps between its marks, so its centre is a mean and needn't be a level. Weight in a distant band can pull a mark far out, and the centre too.", "Densities of states are of both spins, and are converged to about 5%, except beside narrow peaks and in dips. Those at the Fermi level are averaged over about 0.1 eV, so beside a steep edge they take in its tail.", "The rest of the states lies in shells that aren't named, such as most elements' outer s, or in no orbital, as between the atoms. Most metals' empty p shells aren't projected on, so their neighbours' counts and shares take in part of that weight.", "The d shell of Sc is wide enough to take in part of the neighbours' states, so its weight in the filled states and at the Fermi level can be too high.", "The remaining notes are on the crystal's structure and ground state.", "r²SCAN can give a metal moments that are too large, or that the real one lacks, and can choose the wrong order."], "structure": {"cell": {"a": 7.38, "c": 2.983}, "sites": [["Sc", "1a", 0, 0, 0], ["Ti", "2c", "1/3", "2/3", 0], ["Zn", "6k", 0.3366, 0, 0.5]], "relaxed_in": "r²SCAN", "starting_structure": "a calculated one from the Alexandria database"}, "values": {"filled_shells": {"Sc 3d": {"electrons_per_atom": 2.3, "centre_eV": -1.87, "lower_mark_eV": -5.7, "upper_mark_eV": -0.3}, "Ti 3d": {"electrons_per_atom": 3.2, "centre_eV": -1.45, "lower_mark_eV": -4.7, "upper_mark_eV": -0.3}, "Zn 3d": {"electrons_per_atom": 9.9, "centre_eV": -7.44, "lower_mark_eV": -7.9, "upper_mark_eV": -6.9}}, "states_at_the_fermi_level_per_eV_per_atom": 0.53, "mean_states_per_eV_per_atom_in_ranges_from_the_fermi_level": {"−1.5 to 0 eV": 0.64, "−0.3 to 0 eV": 0.45, "0 to 0.3 eV": 0.62, "0 to 1.5 eV": 0.7}, "shares_at_the_fermi_level_percent": {"Ti 3d": 50, "Sc 3d": 23, "Zn 3d": 2, "the rest": 24}, "states_at_the_fermi_level_per_eV_per_atom_of_its_element": {"Sc 3d": 1.09, "Ti 3d": 1.2, "Zn 3d": 0.017}}, "ground_state": {"method": "r²SCAN", "program": "our DFT code", "energy_above_hull_meV_per_atom": 47, "magnetic_order": "antiferromagnetic"}, "notes_on_the_results": {"notes": ["Within 1.5 eV of the Fermi level the density of states, per eV and atom and averaged over about 0.1 eV, is highest (0.95) at +1.05 eV. Within 1.5 eV of the Fermi level it is lowest (0.42) at −0.20 eV."]}, "run_times": {"this_property": ["Our DFT code, r²SCAN single point with density of states (9 atoms, 432 k-points, 2,662-point k-mesh for the density of states, spin-polarised): 52 s on 16 vCPUs (AMD EPYC)."]}}